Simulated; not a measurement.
{"formula": "CaCl2", "space_group": "Pnnm", "property": "relaxed structure and ground state", "method": {"name": "r²SCAN-L", "program": "VASP 6.6.1", "in_general": "The crystal is relaxed with density functional theory in VASP, a plane-wave PAW code, using r²SCAN-L, a meta-GGA functional that takes the density's Laplacian in place of the orbitals' kinetic energy, with spin. DFT starts from a learned potential's guess (PET-MAD or PET-OMat) where that lies near the starting structure, and from the starting structure too where the guess goes far. A few collinear magnetic orders are tried wherever a moment survives, and the relaxation keeps the starting symmetry unless such an order lowers it. All this is at 0 K, for perfectly ordered crystals, without zero-point energy, spin–orbit coupling, a Hubbard U or long-range dispersion forces. VASP gives the energies, forces and stresses, and our own optimiser moves the atoms and the cell, with the stress corrected for the finite cutoff. With moments it converges badly in VASP at these settings. In our tests on 16 small magnets a tenth of its runs failed, and only four crystals had a result after four or more hours on 16 CPUs. Four elements that it doesn't take here converged in it to energies that seem too low by over 0.1 eV per atom, and a compound could do the same.", "caveats": ["In our tests this functional took one or more elements, which it isn't run on, to energies that seem too low by over 0.1 eV per atom. A compound could do the same."]}, "structure": {"cell": {"a": 6.187, "b": 6.465, "c": 4.128}, "sites": [["Ca", "2a", 0, 0, 0], ["Cl", "4g", 0.2692, 0.3351, 0]], "relaxed_in": "r²SCAN-L", "starting_structure": "a measured one from the Crystallography Open Database", "before_relaxation": {"space_group": "Pnnm", "cell": {"a": 6.24, "b": 6.43, "c": 4.2}, "sites": [["Ca", "2a", 0, 0, 0], ["Cl", "4g", 0.275, 0.325, 0]]}}, "values": {"volume_Å3_per_atom": 27.52, "density_g_per_cm3": 2.23, "formation_energy_eV_per_atom": -2.649, "band_gap_eV": 5.75, "least_direct_gap_eV": 5.75, "magnetic_order": "none"}, "measured": ["Measured at an unlisted temperature: a = 6.240 Å, b = 6.430 Å and c = 4.200 Å (Zeitschrift für Kristallographie 90, 374, 1935; COD 1011280). Cells that old were often given in kX units, and so may be 0.2% too short. The relaxed volume is 2.0% smaller. In the measured cell, the relaxed fractional coordinates put every atom within 0.08 Å of its measured place."], "notes_on_the_results": {"notes": ["Relaxed CaCl₂: space group Pnnm, 6 atoms in the primitive cell, 27.52 Å³ per atom, 2.23 g/cm³", "Neighbours: Ca has 6 Cl at 2.73 Å [CaCl₆ octahedron, angles 82 to 98°]. Cl has 3 Ca at 2.73 Å.", "Formation energy: −2.649 eV per atom, from fcc Ca (space group Fm-3m) and Cl₂ molecules.", "Magnetism: no moments survive from a start with parallel spins.", "Band gap (r²SCAN-L): 5.75 eV, direct, at Γ. The valence bands are as high at a point near k = (0.13, 0, 0), to within 0.01 eV. Here k is in the reciprocal axes of the conventional cell."]}, "run_times": {"this_calculation": ["VASP, r²SCAN-L single point, 2 runs (6 atoms): 2.0 min (128 k-points) and 2.0 min (24 k-points, spin-polarised, light settings) on 4 vCPUs (AMD EPYC).", "The learned potential PET-OMat, finite-difference Hessian to precondition DFT's relaxation (6 atoms): 10 s on 4 vCPUs (AMD EPYC).", "VASP, r²SCAN-L relaxation (6 atoms, 24 k-points, 3 steps): 3.1 min on 4 vCPUs (AMD EPYC).", "VASP, r²SCAN-L single point with band energies (6 atoms, 54 k-points, bands at 98 k-points): 3.4 min on 4 vCPUs (AMD EPYC).", "Together these used 43 vCPU-minutes."]}}